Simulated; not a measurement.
{"formula": "Sb2Te2Se", "space_group": "R3m", "property": "Seebeck coefficient against doping and temperature", "of": {"carriers": "holes"}, "method": {"name": "Boltzmann equation at a constant relaxation time, on r²SCAN's bands with spin–orbit coupling and without rVV10", "program": "The DFT code and BoltzTraP2 26.3.1", "known_error": "In our tests on 18 doped crystals with gaps under 1 eV in r²SCAN, it missed 76 measured coefficients by 24 μV/K in the median, and nine in ten by under 100. Our checks add no k-points between the lines that a note describes, so a value can occasionally be off by several times what they show, above all where many bands cross near an edge, as in a supercell."}, "notes": ["Each mass is that of one parabolic band with as many holes and the same conductivity or Seebeck coefficient. Those are of the holes alone, and count the undoped crystal's own among them.", "The values without an axis are for grains of all orientations side by side.", "While one sign of carrier conducts, the coefficient depends on how the relaxation time changes with energy, and not on its length. The second set of values has scattering in proportion to the density of states, which in doped crystals missed measurements by more, nearly always falling short, and sometimes had the wrong sign.", "The highest power factor is sought among the dopings of 10¹⁷ to 10²¹ per cm³ that give the coefficient the carriers' own sign, and leave the Fermi level within 0.5 eV of the gap.", "Doping only moves the Fermi level in the static crystal's bands, which is crude at 10²¹ per cm³. Phonon drag and polarons are left out, and whether the crystal can be so doped or so heated isn't calculated.", "The remaining notes are on the crystal's structure and ground state.", "The ground state's two gaps alone don't show whether spin–orbit coupling has inverted the bands.", "Without spin–orbit coupling, a narrow gap in r²SCAN+rVV10 of a compound of Sb, Te, Hg or Tl can be too wide as well as too narrow.", "With spin–orbit coupling a gap in r²SCAN+rVV10 is usually too narrow, unless the bands are inverted, so it needn't be nearer the real one than the gap without."], "caution": "Some of these results are doubtful; see the notes after them.", "values": {"net_doping_per_cm3": [1e+18, 1e+19, 1e+20, 1e+21], "seebeck_coefficient_microvolt_per_K": {"300 K": [350, 227, 130, 34], "600 K": [76, 287, 204, 72], "900 K": [19, 92, 238, 112]}, "seebeck_coefficient_with_scattering_by_density_of_states_microvolt_per_K": {"300 K": [200, 56, 21, -1], "600 K": [-56, null, 61, 15], "900 K": [-56, -34, 69, 31]}, "seebeck_coefficient_by_axis_microvolt_per_K": {"a": {"300 K": [345, 221, 124, 32], "600 K": [51, 272, 197, 69], "900 K": [-3, 69, 229, 108]}, "c": {"300 K": [378, 262, 157, 40], "600 K": [227, 358, 231, 80], "900 K": [136, 204, 271, 122]}}, "conductivity_over_relaxation_time_1e18_per_ohm_m_s": {"300 K": [0.15, 1.3, 11, 61], "600 K": [0.72, 1.2, 8.9, 58], "900 K": [2.8, 2.9, 7.9, 54]}, "conductivity_over_relaxation_time_by_axis_1e18_per_ohm_m_s": {"a": {"300 K": [0.2, 1.7, 13, 68], "600 K": [0.93, 1.5, 11, 65], "900 K": [3.5, 3.6, 9.2, 61]}, "c": {"300 K": [0.061, 0.56, 5.8, 47], "600 K": [0.31, 0.65, 5.5, 45], "900 K": [1.4, 1.5, 5.2, 42]}}, "undoped_seebeck_coefficient_microvolt_per_K": {"300 K": null, "600 K": 28, "900 K": 11}, "undoped_seebeck_coefficient_with_scattering_by_density_of_states_microvolt_per_K": {"300 K": -47, "600 K": -74, "900 K": -58}, "undoped_seebeck_coefficient_by_axis_microvolt_per_K": {"a": {"300 K": null, "600 K": 4, "900 K": -11}, "c": {"300 K": null, "600 K": 182, "900 K": 127}}, "undoped_conductivity_over_relaxation_time_1e18_per_ohm_m_s": {"300 K": null, "600 K": 0.71, "900 K": 2.8}, "undoped_conductivity_over_relaxation_time_by_axis_1e18_per_ohm_m_s": {"a": {"300 K": null, "600 K": 0.93, "900 K": 3.5}, "c": {"300 K": null, "600 K": 0.29, "900 K": 1.4}}, "undoped_carriers_of_each_sign_per_cm3": {"300 K": 1.3e+17, "600 K": 3.3e+18, "900 K": 1.7e+19}, "fermi_level_below_the_valence_band_top_eV": {"300 K": [-0.03, 0.05, 0.14, 0.33], "600 K": [-0.09, -0.03, 0.1, 0.32], "900 K": [-0.11, -0.09, 0.04, 0.29]}, "conductivity_mass_in_electron_masses": {"300 K": [0.19, 0.21, 0.27, 0.46], "600 K": [0.28, 0.28, 0.32, 0.48], "900 K": [0.36, 0.36, 0.38, 0.52]}, "seebeck_mass_in_electron_masses": {"300 K": [0.38, 0.56, 1.1, 1.1], "600 K": [0.89, 0.92, 1.1, 1.2], "900 K": [1.1, 1.1, 1.2, 1.4]}, "highest_power_factor_over_relaxation_time_1e10_W_per_m_K2_s": {"300 K": 18, "600 K": 42, "900 K": 69}, "doping_at_that_power_factor_per_cm3": {"300 K": 1e+20, "600 K": 2e+20, "900 K": 5e+20}, "seebeck_coefficient_at_that_power_factor_microvolt_per_K": {"300 K": 112, "600 K": 149, "900 K": 144}, "gap_of_these_bands_eV": 0.16}, "structure": {"cell": {"a": 4.202, "c": 30.187}, "sites": [["Sb", "3a", 0, 0, 0], ["Sb", "3a", 0, 0, 0.1995], ["Te", "3a", 0, 0, 0.3906], ["Te", "3a", 0, 0, 0.5986], ["Se", "3a", 0, 0, 0.8178]], "relaxed_in": "r²SCAN+rVV10", "starting_structure": "a calculated one from the Alexandria database"}, "ground_state": {"method": "r²SCAN+rVV10", "program": "dft", "energy_above_hull_meV_per_atom": 30, "magnetic_order": "none"}, "notes_on_the_results": {"notes": ["The undoped crystal's own electrons and holes change the coefficient by 10 μV/K or more up to 10¹⁸ per cm³ at 300 K, up to 10¹⁹ at 600 K and up to 10²⁰ at 900 K, and the second set's often at heavier doping and lower temperature too. Those values hang on the gap, and on giving electrons and holes the same relaxation time. r²SCAN usually makes a gap too narrow. HSE06 gives these bands a gap of 0.28 eV.", "The bands have a gap of 0.16 eV, against a gap of 0.46 eV without spin–orbit coupling.", "Within 0.3 eV of their top, the valence bands have maxima at Γ (one valley) and at a point near k = (0, 0.09, 1.16) (6 valleys, in one spin–orbit branch, 0.07 eV lower). Here k is in the reciprocal axes of the conventional cell. Valleys with a barrier of under 15 meV between them count as one. Where the coupling parts the spins, a valley that is named for a point may lie beside it. Where two bands cross, the interpolation can make the crossing look like a valley.", "The sums count the calculated bands' states within 1.2 eV of the band edges, with BoltzTraP2's limit on the Fermi function's argument (fd._FD_XMAX) set to 60. For the second set, our script finds the mean squared velocity at each energy in bins of 0.005 meV, on up to eight randomly shifted k-meshes.", "BoltzTraP2 interpolated the bands from 1,655 k-points that symmetry leaves distinct, and misses further points near the edges by about 2 meV. The crystal's lattice planes lie up to 10.1 Å apart, so each k-point near a band edge was put on a line of 16 across the zone, at right angles to those planes. As a check, the sums were repeated with lines of half as many, and with a Fourier series that is smoother from one line to the next, and on a coarser mesh of the interpolated bands, each time with other random shifts. That changes the given tables of Seebeck coefficients and conductivities by 5% or less, with a coefficient's size taken as at least 86 μV/K and at most 500. Any that it changes by over 5%, or doesn't give, is null, as is an axis's coefficient wherever its conductivity is. So is any mass or power factor that rests on one, or itself changes by over 10%, or whose best doping isn't settled.", "The undoped values hang on the gap, and the coefficient above all on the assumption that electrons and holes have the same relaxation time. At 600 and 900 K the two sets disagree even in its sign, so the bands alone don't settle it.", "The remaining notes are on the crystal's structure and ground state.", "The crystal lies 30 meV per atom above another structure of this formula, a measured one (COD 9007591) in space group R-3m."]}, "run_times": {"this_property": ["r²SCAN single point, 2 runs (5 atoms): 7 s (100 k-points) and 11 s (338 k-points) on 4 vCPUs (AMD EPYC).", "r²SCAN single point with band energies, 4 runs (5 atoms, 169 k-points): from 7 s (bands at 11 k-points) to 15 s (bands at 88 k-points) on 4 vCPUs, summing to 42 s.", "r²SCAN+SOC single point with band energies, 4 runs (5 atoms, 121 k-points): from 10 s (bands at 32 k-points) to 26 s (bands at 139 k-points) on 16 vCPUs (AMD EPYC), summing to 69 s.", "r²SCAN+SOC single point with band energies, 6 runs (5 atoms, 121 k-points): from 2.4 min to 2.9 min (both of those: bands at 221 k-points) on 4 vCPUs (Intel Xeon), summing to 16 min.", "BoltzTraP2, band interpolation and Boltzmann transport, 4 runs (5 atoms, 14 bands): from 64 s to 2.3 min (both of those: 1,655 irreducible k-points) on 4 vCPUs, summing to 6.5 min.", "BoltzTraP2, band interpolation and search for valleys (5 atoms, 14 bands, 334 irreducible k-points): 16 s on 4 vCPUs (AMD EPYC).", "Together these used 1.9 vCPU-hours."]}}